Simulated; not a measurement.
{"formula": "FeRhPd", "space_group": "I4mm", "property": "plasma frequency and Fermi velocity", "method": {"name": "r²SCAN", "program": "The DFT code and BoltzTraP2 26.3.1", "known_error": "In our tests on 28 metals, its plasma frequencies missed the measured ones by 13% in the median and were mostly too high, most of all in the magnets Fe and FeSn, at 1.7 and 2.6 times the measured."}, "notes": ["BoltzTraP2 interpolated the bands from 525 irreducible k-points. The sums over the Fermi surface are at 300 K, without spin–orbit coupling. The plasma frequency is Drude's, unscreened. All electrons are taken to have one mean free path λ, which isn't calculated. Correlations that make electrons heavier are left out.", "These are the figures of the magnetic order that is given, and can change much with that order.", "The remaining notes are on the crystal's structure and ground state.", "r²SCAN puts the magnetic metals Cr, Fe and Co too low in energy beside many of their compounds, so one that has been made can seem unstable, most of all where that element is among its competing phases.", "r²SCAN can give a metal moments that are too large, or that the real one lacks, and can choose the wrong order."], "caution": "The crystal's structure or ground state is in some doubt; see the notes after the results.", "values": {"plasma_frequency_eV": 5.9, "rms_fermi_velocity_1e5_m_per_s": 5.76, "resistivity_times_mean_free_path_1e-16_ohm_m2": 9.23, "lowest_plasma_frequency_eV": 4.88, "highest_plasma_frequency_eV": 6.35, "resistivity_times_mean_free_path_along_best_axis_1e-16_ohm_m2": 7.6, "resistivity_times_mean_free_path_along_worst_axis_1e-16_ohm_m2": 16.1, "spin_polarisation_of_current_percent": 36}, "structure": {"cell": {"a": 2.811, "c": 10.613}, "sites": [["Fe", "2a", 0, 0, 0], ["Rh", "2a", 0, 0, 0.3518], ["Pd", "2a", 0, 0, 0.6636]], "relaxed_in": "r²SCAN", "starting_structure": "a calculated one from the Alexandria database"}, "ground_state": {"method": "r²SCAN", "program": "dft", "energy_above_hull_meV_per_atom": 79, "magnetic_order": "ferromagnetic"}, "notes_on_the_results": {"notes": ["The plasma frequency is 6.35 eV in the ab plane and 4.88 along c, with a root mean square of 5.90.", "The resistivity times λ is 7.60 × 10⁻¹⁶ Ω m² in the ab plane and 16.1 along c, with a harmonic mean of 9.23.", "The mean plasma frequency is 4.87 eV for the majority spin and 3.34 eV for the minority spin, which add in squares. In these sums the two spins have 0.17 and 0.39 states per eV and atom, with root-mean-square velocities of 8.57 and 3.92 × 10⁵ m/s. With one relaxation time, the current's spin polarisation is 36%, in favour of the majority spin.", "The remaining notes are on the crystal's structure and ground state.", "The ground state leaves out spin–orbit coupling, which is strong on Rh, and can change or remove the moments, and with them the order and any gap."]}, "run_times": {"this_property": ["r²SCAN single point with band energies (3 atoms, 6,400 k-points, bands at 161 k-points, spin-polarised): 61 s on 4 vCPUs (Intel Xeon).", "r²SCAN single point with band energies, 2 runs (3 atoms, 6,400 k-points, spin-polarised): 10 s (bands at 525 k-points) and 17 s (bands at 320 k-points) on 16 vCPUs.", "BoltzTraP2, band interpolation and Boltzmann transport, 2 runs (3 atoms, 9 bands): 13 s (161 irreducible k-points) and 14 s (525 irreducible k-points) on 4 vCPUs (AMD EPYC).", "Together these used 13 vCPU-minutes."]}}